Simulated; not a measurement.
{"formula": "CdIn4As4S", "space_group": "R3m", "property": "point defect", "of": {"defect": "O on As's site", "site": ["As", "3a", 0, 0, 0.9504]}, "method": {"name": "HSE06 supercell at one k-point, with the atoms held where r²SCAN+rVV10 left them after a search in PBEsol, and corrected for its size", "program": "VASP 6.6.1, with our DFT code for the band gap and the permittivities, and pydefect 0.10.1 for the correction", "known_error": "Twenty donors' levels were 0.13 eV from measured ones on average, but the eight deeper than 0.1 eV were 0.3 off and the worst 1.2."}, "notes": ["A shallow level's depth isn't the hybrid's own, since the model takes its mass and permittivity from the study in r²SCAN."], "caution": "Some of these results are doubtful; see the notes after them.", "structure": {"cell": {"a": 4.275, "c": 52.262}, "sites": [["Cd", "3a", 0, 0, 0], ["In", "3a", 0, 0, 0.1996], ["In", "3a", 0, 0, 0.3983], ["In", "3a", 0, 0, 0.6003], ["In", "3a", 0, 0, 0.7988], ["As", "3a", 0, 0, 0.1489], ["As", "3a", 0, 0, 0.5496], ["As", "3a", 0, 0, 0.7481], ["As", "3a", 0, 0, 0.9504], ["S", "3a", 0, 0, 0.3504]], "relaxed_in": "r²SCAN+rVV10", "starting_structure": "a calculated one from the Materials Project"}, "values": {"host_band_gap_eV": 0.47, "stable_charges": [1, 0], "transition_levels": [{"charges": "+1/0", "above_valence_band_eV": 0.47, "below_conduction_band_eV": 0.0, "kind": "shallow donor"}]}, "ground_state": {"method": "r²SCAN+rVV10", "program": "our DFT code", "energy_above_hull_meV_per_atom": 13, "magnetic_order": "none"}, "notes_on_the_results": {"notes": ["Charges from +1 to −1 were calculated, in a supercell of 70 atoms whose images lie 11.3 Å apart. There, at one mean-value k-point, away from Γ, VASP relaxed 13 defect structures with PBEsol, and then, with r²SCAN+rVV10, the best at each charge that the defect held. A relaxation stops, often at its first step in the second functional, once it is predicted to gain under 4 meV more in the first or 8 meV in the second, and that gain is counted. One that runs out of steps may have up to 50 meV left. The size correction (after Kumagai and Oba) uses a static permittivity of 12.6 to 12.9 by axis, from our DFT code's perturbation theory with r²SCAN. That functional gives this crystal a direct gap of only 0.19 eV, so the permittivity is a rough one, from a coarse k-mesh that avoids the points of high symmetry. Of three sites it is on the one that is lowest at a charge of +1, by 0.22 and 0.29 eV in PBEsol. Its other charges were started only there, and on another site its levels may differ. Of the four sites that As has, only three were calculated.", "VASP then ran HSE06 on two of the defect's structures and on the perfect cell, with the atoms held. Those are the states that were stable in r²SCAN or might become so, and the hybrid hasn't tested any other charge. The valence-band top is the perfect cell's highest level, moved by r²SCAN's step from its k-point to the true top, and the gap of 0.5 eV is HSE06's by our DFT code.", "As the Fermi level rises through the gap, the defect's charge goes from +1 to 0. (+1/0) is shallow: no deeper state of its electron was found, and a hydrogen-like model with a calculated band mass of 0.059 free-electron masses binds it by under 0.01 eV. No negative state was found to be stable in the gap.", "Counting from the valence-band top, the study from r²SCAN+rVV10's energies, in the same gap, has (+1/0) shallow, under 0.01 eV from the conduction-band bottom by a hydrogen-like model.", "At a charge of +1, it has 3 In at 2.30 to 2.33 Å and 1 Cd at 2.38 Å, where As had 1 Cd at 2.59 Å and 3 In at 2.62 Å.", "At a charge of −1 the extra electrons spread widely from each of the search's usual starting structures that settled in PBEsol, whose conduction band lies too low. So four distorted starting structures were relaxed again at a k-point where that band lies 0.28 eV higher. The lowest structure that kept those electrons localised was relaxed in r²SCAN+rVV10 at the usual k-point, and kept them there too.", "With so narrow a gap in r²SCAN the bands are far from parabolic, so the band mass is rough, and so is a shallow level's depth. Only the nearest neighbours are listed, so longer bonds may be left out.", "The remaining notes are on the crystal's structure and ground state.", "In r²SCAN+rVV10, a gap as narrow as this crystal's is often half the real one, or less."]}, "run_times": {"this_property": ["Our DFT code, r²SCAN single point, 2 runs (10 atoms): 8 s (49 k-points) and 16 s (169 k-points) on 4 vCPUs (AMD EPYC).", "Our DFT code, r²SCAN single point with band energies, 4 runs (10 atoms, 100 k-points): from 12 s (bands at 8 k-points) to 32 s (bands at 55 k-points) on 4 vCPUs, summing to 70 s.", "Our DFT code, HSE06 single point (10 atoms, 64 k-points): 59 s on 16 vCPUs (AMD EPYC).", "Our DFT code, HSE06 single point with band energies (10 atoms, 64 k-points, bands at 3 k-points): 1.8 min on 16 vCPUs (AMD EPYC).", "Our DFT code, r²SCAN DFPT permittivity and Born charges with their ground state (10 atoms, 25 k-points): 3.0 min on 4 vCPUs (AMD EPYC 9R45).", "Our DFT code, r²SCAN DFPT Γ-point phonons with their ground state (10 atoms, 25 k-points): 42 min on 4 vCPUs (Intel Xeon 6975P-C).", "pydefect, finite-size charge corrections, 16 runs: 2 to 3 s each on 4 vCPUs (AMD EPYC), summing to 38 s.", "Its runs, timed or not, include those on the perfect crystal, and the semilocal search for the defect's structures."]}}